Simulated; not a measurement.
{"formula": "ZrSn2O6", "space_group": "P-31m", "property": "electronic permittivity and Born charges", "method": {"name": "HSE06 perturbation theory, with the ions held, on the structure from r²SCAN", "program": "dft", "known_error": "In our tests of HSE06 on 19 crystals without moments, the electronic permittivity was typically 2% from the measured one, and at worst 35% too low."}, "notes": ["The indices and the reflectance, at normal incidence, hold well below the gap and above the vibrations, and the polarisability is by Clausius and Mossotti's relation. A single permittivity is a mean over directions, and the single index and the reflectance follow from the mean electronic permittivity. The principal indices are listed lowest first, and the birefringence is their spread.", "Tensors have x along a and y in the plane of a and b, and a Born tensor is that of the atom at its site's listed position, with a row for each direction of the field.", "The structure's stability wasn't tested in HSE06.", "The values leave out spin–orbit coupling.", "The remaining notes are on the crystal's structure and ground state.", "The gap in r²SCAN is typically 20 to 30% too narrow, by our tests."], "values": {"electronic_permittivity": 4.1, "refractive_index": 2.02, "principal_refractive_indices": [1.983, 2.045, 2.045], "birefringence": 0.062, "reflectance_below_the_gap": 0.115, "electronic_polarisability_Å3_per_formula_unit": 13.3, "electronic_permittivity_tensor": [[4.18, 0, 0], [0, 4.18, 0], [0, 0, 3.93]], "born_charges_e": [{"site": "Zr", "mean": 5.8, "tensor": [[5.64, 0, 0], [0, 5.64, 0], [0, 0, 6.11]]}, {"site": "Sn", "mean": 4.29, "tensor": [[4.53, 0, 0], [0, 4.53, 0], [0, 0, 3.82]]}, {"site": "O", "mean": -2.4, "tensor": [[-2.76, 0, -1.06], [0, -2.14, 0], [-1.21, 0, -2.29]]}]}, "structure": {"cell": {"a": 5.266, "c": 4.579}, "sites": [["Zr", "1a", 0, 0, 0], ["Sn", "2d", "1/3", "2/3", 0.5], ["O", "6k", 0.3358, 0, 0.2594]], "relaxed_in": "r²SCAN", "starting_structure": "a calculated one from the Alexandria database"}, "ground_state": {"method": "r²SCAN", "program": "dft", "energy_above_hull_meV_per_atom": 99, "magnetic_order": "none"}, "run_times": {"this_property": ["HSE06 single point (9 atoms, 36 k-points): 9 s on 16 vCPUs (AMD EPYC).", "HSE06 DFPT permittivity and Born charges with their ground state (9 atoms, 36 k-points, further k-points of its own for the field's response): 31 s on 16 vCPUs (AMD EPYC).", "Together these used 11 vCPU-minutes."]}}